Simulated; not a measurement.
{"formula": "NbV2Ga2", "space_group": "C2/m", "property": "magnetic ground state among collinear orders", "method": {"name": "r²SCAN", "program": "dft", "known_error": "On metals of V to Ni other than oxides and halides in our tests, it told rightly whether a magnet has a net moment or is an antiferromagnet in 82 of 96, made strong magnets' net moments 14% too large on average, and gave moments to 13 of 22 that have no magnetic order. Its competing phases and elements may have used any of our builds. Put on one zero, their energies agreed within 0.13 meV per atom in nine of ten, but about one magnetic run in fifty ended in another state."}, "structure": {"cell": {"a": 9.005, "b": 3.407, "c": 6.578, "beta": 132.53}, "sites": [["Nb", "2a", 0, 0, 0], ["V", "4i", 0.4001, 0, 0.6159], ["Ga", "4i", 0.1846, 0, 0.7708]], "relaxed_in": "r²SCAN", "starting_structure": "a calculated one from the Alexandria database"}, "values": {"magnetic_order": "none", "kind_of_order_is_decided_in_this_method": true, "net_moment_μB_per_formula_unit": 0.0}, "ground_state": {"method": "r²SCAN", "program": "dft", "energy_above_hull_meV_per_atom": 100}, "notes_on_the_results": {"notes": ["No lower state came from starting with parallel or opposed spins."]}}